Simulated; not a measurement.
{"formula": "SrFe2IrO6(O2)", "space_group": "P-1", "property": "orbital make-up of the electronic states", "method": {"name": "r²SCAN+U (U = 2.5 eV on Fe), with Löwdin's projections of the states", "program": "our DFT code", "known_error": "In our tests on eleven compounds of Cr to Ni, VASP's U, which acts on other orbitals than our DFT code's, gave the d states 1 to 9 points more of the valence edge, in one made the lowest empty state another band's, and moved the d states' centre up by up to 0.4 eV and the anion's p down by up to 0.6 in the five where those were compared, while another choice of orbitals often changes a share by 10 to 60% of itself."}, "notes": ["Our DFT code projects the states on free atoms' orbitals, made orthogonal by Löwdin's method, and our own script averages over energy, so counts and shares are approximate.", "A shell's centre is the mean energy of the middle 80% of its filled states, over all its element's atoms, and its marks are the means around their 10% and 90% points. Its count includes its share of the bonds, so a formally empty shell has one too.", "What a shell has below the lowest energy that is counted, as in the 2s bands of N, O and F, is left out, so its count can be short.", "Energies are from the Fermi level, and states are counted down to −12 eV. A shell may have gaps between its marks, so its centre is a mean and needn't be a level. Weight in a distant band can pull a mark far out, and the centre too.", "The U lowers the filled states of the shell that it acts on and raises the empty ones, so these figures depend on its size.", "Densities of states are of both spins, and are converged to about 5%, except beside narrow peaks and in dips. Those at the Fermi level are averaged over about 0.1 eV, so beside a steep edge they take in its tail.", "The rest of the states lies in shells that aren't named, such as most elements' outer s, or in no orbital, as between the atoms. Most metals' empty p shells aren't projected on, so their neighbours' counts and shares take in part of that weight.", "The empty d shell of Sr is projected on for the shares, and not for the counts.", "The d shell of Sr is wide enough to take in part of the neighbours' states, so its weight at the Fermi level can be too high.", "These states are calculated without spin–orbit coupling, which would split Ir 5d.", "The remaining notes are on the crystal's structure and ground state.", "The ground state's two gaps alone don't show whether spin–orbit coupling has inverted the bands.", "The magnetic orders were compared without spin–orbit coupling, which is strong on Ir, and can change which is lowest.", "r²SCAN+U can choose the wrong magnetic order, or give one to a crystal that really has none."], "caution": "The crystal's structure or ground state is in some doubt; see the notes after the results.", "values": {"filled_shells": {"Fe 3d": {"electrons_per_atom": 5.7, "centre_eV": -6.39, "lower_mark_eV": -8.0, "upper_mark_eV": -2.5}, "Ir 5d": {"electrons_per_atom": 6.0, "centre_eV": -5.39, "lower_mark_eV": -7.8, "upper_mark_eV": -1.1}, "O 2p": {"electrons_per_atom": 4.9, "centre_eV": -3.85, "lower_mark_eV": -7.3, "upper_mark_eV": -1.2}}, "states_at_the_fermi_level_per_eV_per_atom": 0.065, "mean_states_per_eV_per_atom_in_ranges_from_the_fermi_level": {"−1.5 to 0 eV": 0.42, "−0.3 to 0 eV": 0.068, "0 to 0.3 eV": 0.054, "0 to 1.5 eV": 0.22}, "shares_at_the_fermi_level_percent": {"O 2p": 57, "Ir 5d": 37, "Fe 3d": 2, "Sr 4d": 1, "the rest": 2}, "states_at_the_fermi_level_per_eV_per_atom_of_its_element": {"Sr 4d": 0.008, "Fe 3d": 0.009, "Ir 5d": 0.29, "O 2p": 0.056}}, "structure": {"cell": {"a": 4.549, "b": 4.581, "c": 7.093, "alpha": 90.93, "beta": 89.72, "gamma": 91.47}, "sites": [["Sr", "1a", 0, 0, 0], ["Fe", "2i", 0.4819, 0.5149, 0.3008], ["Ir", "1b", 0, 0, 0.5], ["O", "2i", 0.2168, 0.1837, 0.2993], ["O", "2i", 0.1991, 0.2056, 0.7031], ["O", "2i", 0.2846, 0.7001, 0.5069], ["O", "2i", 0.3792, 0.591, 0.0335]], "relaxed_in": "r²SCAN+U (U = 2.5 eV on Fe)", "starting_structure": "a calculated one from the Alexandria database"}, "ground_state": {"method": "r²SCAN+U", "program": "our DFT code", "energy_above_hull_meV_per_atom": 142, "magnetic_order": "antiferromagnetic"}, "notes_on_the_results": {"notes": ["Within 1.5 eV of the Fermi level the density of states, per eV and atom and averaged over about 0.1 eV, is highest (0.77) at −0.95 eV. Unaveraged, it is under 0.002, as in a gap or a very light band, from about +1.33 to +1.57 eV.", "The remaining notes are on the crystal's structure and ground state.", "The electrons with a U may settle in several states, and this is the lowest that a search found in this cell.", "The crystal comes out as a metal with its U, which suits insulators: a U favours moments, and an order of charges or orbitals that would open a gap can be missed."]}, "run_times": {"this_property": ["Our DFT code, r²SCAN+U single point with density of states, 2 runs (24 atoms, 192 k-points, 1,050-point k-mesh for the density of states, spin-polarised): 2.8 to 2.9 min each on 16 vCPUs (AMD EPYC).", "Of these, the runs added for the analysis of the shells (methods run: r²SCAN+U) used 47 vCPU-minutes.", "Of these, the runs added for the analysis of the Fermi level (methods run: r²SCAN+U) used 44 vCPU-minutes.", "A calculation may also rest on runs that weren't added for it."]}}